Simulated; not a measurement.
{"formula": "LuNi2Ge2", "space_group": "I4/mmm", "property": "optical response and colour of a metal", "method": {"name": "r²SCAN", "program": "dft", "known_error": "In our tests on 21 metals, its reflectance near 633 nm missed the measured one by 4 percentage points in the median, but by 19 to 28 in copper, TiN and AuAl₂, and in an earlier test by 38 in VN."}, "notes": ["The spectrum is that of independent particles, without local fields or spin–orbit coupling. The free electrons' damping isn't calculated, but taken as 0.1 eV. The transitions between bands are smeared by 0.1 eV, and their lifetimes, which would smooth peaks and dips, are left out.", "A reflectance is a flat surface's at normal incidence, and the colour is that of its mirror reflection in daylight. They and ε are means over polarisations. The film is free-standing and has that mean ε, and the sunlight is AM1.5G. The sphere is far smaller than the wavelength, and a value for a range is a mean over photon energy.", "The lowest plasmon is taken as the first energy at which ε₁ rises through zero with an ε₂ under 2, or under 5 if that zero is sharp. The strongest peak of energy loss can lie far higher. Over 8 eV ε₁ often grazes zero, so the plasmon can be many eV wide, and another zero could have counted. Its energy hasn't been tested against measurement."], "values": {"unscreened_plasma_energy_of_free_electrons_eV": 5.09, "least_unscreened_plasma_energy_over_polarisations_eV": 4.55, "polarisation_of_plasmon_and_onset": "along c", "lowest_plasmon_eV": 17.43, "interband_onset_eV": null, "reflectance_percent": {"450 nm": 40, "550 nm": 38, "633 nm": 44, "650 nm": 48}, "permittivity_at_633_nm": {"ε1": -0.87, "ε2": 10}, "interband_ε2": {"0.5 eV": 52, "0.75 eV": 35, "1 eV": 23, "1.25 eV": 14, "1.5 eV": 11, "2 eV": 9.7, "3 eV": 10, "5 eV": 8.3}, "plasmonic_quality_−ε1/ε2_at_633_nm": 0.08, "colour_CIELAB": {"L*": 69, "a*": 4, "b*": -1, "C*": 4}, "sunlight_absorbed_by_an_opaque_piece_percent": 43, "daylight_through_a_10_nm_film_percent": 41, "width_of_hyperbolic_range_eV": 0.0, "absorption_of_a_small_sphere_in_water_um2_per_um3": {"400 to 700 nm": 20, "700 to 1350 nm": 7.5}, "mean_interband_ε2_from_800_to_2500_nm": 25}, "structure": {"cell": {"a": 3.99, "c": 9.678}, "sites": [["Lu", "2a", 0, 0, 0], ["Ni", "4d", 0, 0.5, 0.25], ["Ge", "4e", 0, 0, 0.3727]], "relaxed_in": "r²SCAN", "starting_structure": "a calculated one from the Materials Project"}, "ground_state": {"method": "r²SCAN", "program": "dft", "energy_above_hull_meV_per_atom": 0, "magnetic_order": "none"}, "notes_on_the_results": {"notes": ["The free electrons' plasma energy is 5.09 eV (4.5 across c and 6.0 along c). The plasmon is given for light polarised along c, where the crystal conducts best. That polarisation's ε₁ first rises through zero at 2.02 eV, but with an ε₂ of 5.2 that is too damped to count as a plasmon. The lowest zero that is sharp, or has little loss, is the plasmon at 17.43 eV.", "Up to 8 eV, the mean ε₂ of the transitions between bands has a local peak of 10 at 6.0 eV. For light polarised along c, the ε₂ of the transitions between bands is already over 1 at 0.3 eV, the lowest energy that is looked at, so no onset is given. A clear window, in which it stays under 1 just above the plasmon, is looked for only where the plasmon lies under 5 eV.", "At 633 nm, depending on the polarisation, it reflects 48% across c and 38% along c, a contrast of 9 points by the unrounded values.", "Between 0.5 and 5 eV, a small sphere of it in water absorbs with its most prominent peak at 1.89 eV, where its cross-section for each volume is 24 μm² per μm³ and ε is −3.1 + 4.7i for the polarisation that absorbs most. By 5 eV that cross-section has risen further, to 44. The sphere's plasmon needs ε₁ near −3.5 and a small ε₂.", "From 6.64 eV to 7.09 eV, ε₁ is negative for one polarisation and positive for another, and that is the widest of several such stretches. But to count as hyperbolic it has to be larger in size than ε₂ in both, and no such range is 0.05 eV wide. Within that stretch it comes nearest at 6.84 eV, where ε is 0.56 + 7.6i across c and −3.7 + 8.4i along c."]}, "run_times": {"this_property": ["r²SCAN single point with independent-particle optics (5 atoms, 864 k-points, 39 empty bands): 6.0 min on 4 vCPUs (AMD EPYC)."]}}